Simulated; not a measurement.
{"formula": "K2PbP2O7", "space_group": "P-1", "property": "relaxed structure and formation energy", "method": {"name": "r²SCAN", "program": "dft", "known_error": "On oxides and halides in our tests, it missed measured formation enthalpies by 0.07 eV per atom and volumes by 1% on average. Its competing phases and elements may have used any of our builds. Put on one zero, their energies agreed within 0.13 meV per atom in nine of ten, but about one magnetic run in fifty ended in another state."}, "notes": ["A learned potential took the relaxation's first steps, and DFT finished it. No distortion of lower symmetry was looked for, except any that an order of spins or orbitals brings, so the crystal may be unstable against one.", "The values with spin–orbit coupling rest on a further run, with no atom moved. All the others leave it out. In our tests on four compounds of Pb, formation energies lay 0.12 eV per atom below measured enthalpies on average without the coupling, and 0.03 below with it.", "The hull is built from a list of measured and predicted phases of these elements, in the same method. Most of those were relaxed by a learned potential and then loosely by DFT, which in a few left the potential's cell as it was.", "Without spin–orbit coupling, which lowers free atoms of Tl, Pb, Bi and Po, the cohesive energy is too high.", "A label such as K1 counts that element's sites, in the structure's order.", "The formation energy is relative to bcc K, fcc Pb, black P (measured enthalpies usually start from red P or else from white P, which lies higher) and O₂ molecules.", "Our list of phases has no other structure of this formula, so none was compared.", "The gap in r²SCAN is typically 20 to 30% too narrow, by our tests.", "With spin–orbit coupling a gap in r²SCAN is usually too narrow, so it needn't be nearer the real one than the gap without."], "structure": {"cell": {"a": 5.646, "b": 6.928, "c": 10.053, "alpha": 103.23, "beta": 98.32, "gamma": 105.92}, "sites": [["K", "2i", 0.112, 0.2655, 0.0047], ["K", "2i", 0.329, 0.5925, 0.7672], ["Pb", "2i", 0.139, 0.1442, 0.378], ["P", "2i", 0.2742, 0.6722, 0.3732], ["P", "2i", 0.4834, 0.8877, 0.176], ["O", "2i", 0.0565, 0.7601, 0.3529], ["O", "2i", 0.2015, 0.4477, 0.279], ["O", "2i", 0.2461, 0.9851, 0.817], ["O", "2i", 0.3086, 0.0239, 0.1844], ["O", "2i", 0.3771, 0.6915, 0.0541], ["O", "2i", 0.3857, 0.6955, 0.5244], ["O", "2i", 0.4962, 0.1868, 0.6802]], "relaxed_in": "r²SCAN", "before_relaxation": {"source": "a guess, made by putting other elements into another crystal's structure, and relaxing or resizing it with learned potentials", "space_group": "P-1", "cell": {"a": 5.685, "b": 6.957, "c": 10.137, "alpha": 103.79, "beta": 98.43, "gamma": 105.77}, "sites": [["K", "2i", 0.1149, 0.2706, 0.0046], ["K", "2i", 0.3233, 0.5982, 0.7621], ["Pb", "2i", 0.1378, 0.1373, 0.3741], ["P", "2i", 0.2794, 0.6704, 0.3697], ["P", "2i", 0.4815, 0.8829, 0.1716], ["O", "2i", 0.0622, 0.7565, 0.3476], ["O", "2i", 0.2054, 0.4428, 0.28], ["O", "2i", 0.2492, 0.9908, 0.8206], ["O", "2i", 0.3101, 0.0211, 0.1845], ["O", "2i", 0.3718, 0.6903, 0.047], ["O", "2i", 0.3951, 0.7044, 0.5211], ["O", "2i", 0.4956, 0.1961, 0.6882]]}}, "values": {"formation_energy_eV_per_atom": -2.336, "energy_above_hull_meV_per_atom": 0, "cohesive_energy_eV_per_atom": 4.93, "band_gap_eV": 4.86, "gap_is_direct": false, "least_direct_gap_eV": 4.89, "density_g_per_cm3": 4.25, "volume_Å3_per_atom": 14.96, "magnetic_order": "none", "formation_energy_with_spin_orbit_eV_per_atom": -2.307, "band_gap_with_spin_orbit_eV": 4.42, "least_direct_gap_with_spin_orbit_eV": 4.43, "dimensions_of_bonding": 3, "is_polar": false, "nearest_neighbours_Å": {"P–O": 1.51, "Pb–O": 2.37, "K–O": 2.67}, "neighbours": {"K1": "9 O at 2.67 to 3.53 Å and 2 K at 3.37 and 3.52 Å [3 more O at 4.15 to 4.23 Å]", "K2": "8 O at 2.67 to 3.18 Å [1 more O at 3.52 Å]", "Pb": "5 O at 2.37 to 2.55 Å", "P1 and P2": "4 O at 1.51 to 1.64 Å", "O1": "1 P at 1.52 Å, 1 Pb at 2.52 Å and 2 K at 2.67 and 3.53 Å", "O2 and O4": "1 P at 1.53 to 1.54 Å, 1 Pb at 2.37 to 2.49 Å and 3 K at 2.67 to 3.02 Å", "O3": "1 P at 1.52 Å, 1 Pb at 2.50 Å and 3 K (1 at 2.73, 1 at 2.83 and 1 at 3.30 Å)", "O5": "1 P at 1.51 Å and 4 K at 2.76 to 2.98 Å", "O6": "1 P at 1.51 Å, 1 Pb at 2.55 Å and 1 K at 2.73 Å", "O7": "2 P at 1.63 and 1.64 Å (127° apart) and 1 K at 3.18 Å"}, "shortest_distances_of_other_pairs_Å": {"K–P": 3.31, "K–Pb": 3.74, "Pb–Pb": 3.76}, "lowest_mixture_of_other_formulas": [{"formula": "KPb4(PO4)3", "space_group": "P6_3", "share_of_atoms": 0.417, "formation_energy_eV_per_atom": -2.136, "structure_is_by_analogy": true}, {"formula": "K5P3O10", "space_group": "C2/c", "share_of_atoms": 0.375, "formation_energy_eV_per_atom": -2.455, "structure_is_by_analogy": true}, {"formula": "KPO3", "space_group": "P2_1/c", "share_of_atoms": 0.208, "formation_energy_eV_per_atom": -2.45, "structure_is_from": "the Materials Project"}], "energy_above_that_mixture_meV_per_atom": -14}, "notes_on_the_results": {"notes": ["Through its 5 O, Pb shares corners with 5 P. Through its 4 O, P1 shares corners with 3 Pb and 1 P (P–O–P 127°). Through its 4 O, P2 shares corners with 2 Pb and 1 P (P–O–P 127°). That count leaves out K.", "The relaxed crystal is itself among the listed phases, one built by analogy with a form of Na₂PbP₂O₇.", "No moments survive from a start with parallel spins.", "The band gap is indirect, from a point near k = (0.23, −0.54, 0.48) to the zone-boundary point k = (0.5, −0.5, 0). The least direct gap lies at a point near k = (0.47, −0.47, 0.03). Here k is in the reciprocal axes of the conventional cell."]}, "run_times": {"relaxation_and_ground_state": ["The learned potential PET-MAD, first guess at the structure, which DFT may not use (24 atoms): 15 s on 4 vCPUs (Intel Xeon).", "r²SCAN single point, 2 runs (24 atoms): 15 s (36 k-points, spin-polarised) and 16 s (120 k-points) on 16 vCPUs (Intel Xeon).", "r²SCAN single point (24 atoms, 24 k-points): 15 s on 4 vCPUs (Intel Xeon).", "r²SCAN relaxation (24 atoms, 36 k-points, 9 steps): 23 s on 16 vCPUs (Intel Xeon).", "r²SCAN single point with band energies, 4 runs (24 atoms, 36 k-points): from 10 s (bands at 38 k-points) to 26 s (bands at 115 k-points) on 16 vCPUs (Intel Xeon), summing to 57 s.", "r²SCAN+SOC single point with band energies, 2 runs (24 atoms, 24 k-points): 21 s (with a search for the band edges over many further k-points) and 22 s (bands at 13 k-points) on 16 vCPUs (Intel Xeon).", "Together these used 43 vCPU-minutes."]}}